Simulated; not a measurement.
{"material": "amorphous SiO₂/largely crystalline HfO₂ with an oxide layer of 50% Be and 50% La, at 3.6×10¹⁴ cations/cm²", "family": "thinner and thicker dipole layers between amorphous silica and largely crystalline hafnia", "design": {"dopant": "La", "codopant": "Be", "share": 50, "cations": 4}, "added_cations_1e14_per_cm2": {"Be": 1.81, "La": 1.81}, "method": "Learned potentials made this structure. NEP89 quenched the two films, and PET-MAD relaxed them, and then, with every mass set to 25 u, melted the middle of the stack at 5000 K, held it at 3200 K for 4.5 ps, cooled it to 1400 K in 9 ps and then to 100 K, and relaxed it. r²SCAN at 500 eV (PAW, Γ point, dipole correction) then relaxed it for up to 12 steps, towards 0.12 eV/Å. Atoms tagged 0 stayed where the potentials put them, and those tagged 2 moved as one body. The undoped stacks' and crystalline oxides' values were calculated beforehand in the DFT code, with the same PAW files. A threshold shift is the vacuum step of a blank, which is the same stack with a layer of HfO₂, less this stack's. The blank's layer has as many cations as this one. What HSE06 adds to the blank is taken from a blank with eight. No cell was tested for whether bonds still join the silica to the hafnia.", "check_against_measurements": "At this dose the method failed its check. With La, Al and Y, mean shifts from the blank were 0.165 V off, where predicting no shift gives 0.166, though the three came out in the measured order. From the stack with no layer, which wasn't the check's zero, they were 0.05 V off. The measured values were interpolated or scaled from other doses, and the other elements and quantities are unchecked at this one. No measured shift was compared for Be. Measured with La alone, in other stacks: −55 mV for each 10¹⁴/cm² (Suarez-Segovia et al., IEEE Electron Device Letters), and −0.35 V from a cap of unknown dose (Sato et al., VLSI Symposium 2008).", "limits": "There is no silicon channel, gate metal or fixed charge, and the layer was put at the interface by hand. The potentials have no explicit long-range electrostatics. PET-MAD's energies favour large dipoles more than r²SCAN's do, so it probably exaggerates differences between layers. The slab's free faces can set its gap. The melt's height is fixed by an assumed volume for each oxide, which the added thickness mostly repeats.", "note": "This is one small glass. Its step scatters from glass to glass by 0.6 to 1.2 V, depending on the layer, so only the mean of many is a prediction. A state's shares are as the DFT code divides it among the atoms, and another division would give other shares.", "zero_of_the_shifts": "The blank only adds HfO₂ to HfO₂, which should shift nothing, yet its vacuum step lies 0.21 ± 0.05 V from that of the stack with no layer, for an unknown cause. So the zero of these shifts is unsure by about that much, and those from the blank were mostly more negative than the measured ones.", "threshold_shift_of_all_cells_V": {"mean": -0.301, "standard_error": 0.077, "cells": 127, "mean_from_the_stack_with_no_layer": -0.089}, "r2SCAN": {"vacuum_step_hafnia_less_silica_eV": -2.506, "slab_gap_eV": 3.321, "highest_filled_state_shares": {"O": 0.95, "Si": 0.03, "Hf": 0.0, "Be": 0.02, "La": 0.0}, "lowest_empty_state_shares": {"O": 0.39, "Si": 0.0, "Hf": 0.6, "Be": 0.0, "La": 0.01}, "threshold_shift_V": 1.519, "largest_force_left_eV_per_angstrom": 0.098, "dopants": {"Be": {"effective_coordination_number": 2.88, "oxygen_bond_angstrom": 1.55, "share_of_its_oxygens_on_Si": 0.8, "share_of_its_oxygens_on_Hf": 0.2}, "La": {"effective_coordination_number": 3.87, "oxygen_bond_angstrom": 2.36, "share_of_its_oxygens_on_Si": 0.5, "share_of_its_oxygens_on_Hf": 0.75}}, "Si_O_Si_bridges": 42, "oxygens_on_one_Si": 12, "O_O_bonds": 0}, "structure_from_the_learned_potentials": {"cell_angstrom": [10.5, 10.5, 28.0], "elements": "O O Si O O O O O O Si Si O Si Si Si O O O Si O O O Si O O O Si Si O O Si O O O Si O Si O O Si O O O O O Si O Si O Si Si O O Si Si Si O O O O O Si O O O O Si Si O O O O Hf Hf O Hf O O Hf O Hf O O Hf Hf O Hf O Hf O O O O O O Hf O O O O O Hf O Hf O O Hf Hf O O Hf O O O O O O O O O Hf O O O O Hf O O Hf Hf Hf O O Hf O Hf Hf O O O O O Hf O Be O O La Be O O La O", "tags": "100001000111110101000100000111101001000111011101100111001001000100101010111212121111222121222211111122111121212122212122121122121111222222221122111111111", "positions_angstrom": [[5.159, 4.179, 10.387], [2.27, 1.735, 8.624], [4.449, 5.534, 6.426], [8.019, 7.15, 5.434], [8.524, 3.012, 6.658], [0.238, 4.908, 10.763], [5.318, 6.712, 5.686], [0.569, 9.319, 8.874], [6.514, 10.289, 7.924], [2.758, 0.767, 9.853], [2.728, 7.301, 12.346], [5.844, 8.554, 10.001], [3.984, 0.99, 14.11], [5.868, 9.281, 14.152], [6.81, 8.898, 8.741], [0.02, 0.895, 13.299], [5.598, 1.404, 6.061], [8.326, 9.047, 9.364], [6.651, 0.181, 6.326], [6.735, 7.722, 7.632], [9.37, 0.597, 8.077], [6.904, 10.44, 14.686], [8.494, 4.187, 7.771], [1.124, 5.967, 8.549], [9.398, 8.479, 7.125], [2.342, 7.92, 7.403], [1.857, 1.486, 7.036], [9.554, 3.871, 10.448], [3.849, 1.809, 10.53], [3.535, 3.698, 12.389], [9.486, 1.987, 12.759], [7.057, 4.287, 8.471], [5.316, 1.571, 13.325], [2.818, 5.676, 6.332], [5.484, 4.293, 8.816], [1.787, 0.313, 11.008], [4.62, 2.615, 6.559], [8.17, 0.663, 5.889], [8.886, 5.684, 7.355], [5.773, 7.966, 11.511], [4.416, 9.952, 14.528], [6.885, 6.795, 11.665], [1.88, 10.378, 6.804], [4.34, 7.372, 11.983], [9.767, 2.474, 11.233], [1.573, 5.451, 10.041], [4.791, 5.529, 8.022], [3.755, 3.409, 10.821], [6.086, 9.179, 12.55], [1.972, 9.331, 8.038], [1.638, 6.504, 7.083], [8.234, 4.612, 11.108], [2.509, 0.782, 13.487], [7.651, 5.54, 12.321], [9.27, 1.555, 6.754], [6.573, 7.714, 6.012], [2.099, 6.647, 10.988], [0.367, 1.914, 6.477], [4.869, 4.063, 5.826], [7.922, 1.488, 12.776], [4.868, 2.918, 8.16], [9.285, 6.987, 6.472], [3.149, 9.836, 9.03], [9.518, 3.227, 13.812], [9.59, 3.572, 8.799], [6.321, 9.27, 5.539], [6.829, 1.398, 13.928], [9.541, 9.507, 8.381], [2.017, 8.68, 12.742], [3.066, 2.214, 6.239], [2.622, 4.218, 9.957], [0.346, 6.641, 6.081], [5.037, 4.565, 18.44], [8.43, 4.773, 18.031], [6.711, 0.23, 18.82], [3.183, 0.735, 21.029], [4.921, 8.368, 17.169], [8.433, 9.826, 20.55], [4.753, 9.92, 18.461], [6.681, 7.422, 22.564], [8.623, 9.543, 18.475], [1.076, 2.716, 18.002], [8.561, 0.37, 16.887], [6.899, 1.613, 17.123], [10.182, 5.982, 21.04], [3.179, 4.608, 22.514], [8.436, 3.318, 22.137], [6.708, 5.809, 18.843], [4.934, 8.569, 22.134], [10.204, 8.387, 18.543], [1.434, 7.098, 20.748], [4.931, 1.853, 20.743], [4.933, 7.101, 20.746], [3.18, 9.859, 22.497], [4.701, 5.778, 16.759], [6.393, 7.058, 16.585], [1.449, 0.214, 16.943], [9.616, 5.266, 16.151], [7.166, 5.179, 16.366], [10.218, 0.487, 18.877], [10.181, 7.421, 22.563], [3.183, 5.982, 21.04], [3.126, 8.523, 18.863], [1.521, 4.58, 18.371], [6.144, 7.822, 14.782], [1.697, 8.123, 16.652], [6.682, 5.985, 21.037], [2.852, 1.763, 17.005], [10.186, 2.168, 22.557], [8.798, 5.922, 13.459], [8.433, 8.572, 22.135], [1.952, 5.539, 16.656], [8.438, 4.577, 20.557], [1.437, 1.852, 20.738], [1.428, 9.824, 20.55], [8.77, 2.923, 17.318], [6.685, 9.864, 22.506], [3.466, 3.416, 17.952], [4.938, 9.825, 20.551], [10.187, 4.61, 22.515], [1.345, 9.438, 18.457], [3.183, 2.165, 22.564], [6.431, 3.178, 18.246], [6.666, 4.706, 13.379], [4.928, 4.574, 20.558], [4.932, 3.318, 22.139], [3.762, 2.203, 15.204], [6.683, 4.611, 22.508], [3.233, 7.144, 17.387], [10.302, 1.54, 16.993], [8.335, 4.434, 14.798], [3.194, 5.788, 18.958], [8.431, 7.101, 20.746], [10.185, 0.733, 21.03], [6.683, 2.171, 22.56], [1.433, 8.568, 22.135], [6.683, 0.736, 21.032], [3.185, 7.418, 22.566], [10.182, 9.862, 22.505], [8.434, 1.852, 20.744], [10.197, 5.404, 18.818], [3.14, 0.608, 18.86], [1.435, 3.317, 22.136], [1.433, 4.573, 20.555], [1.192, 1.372, 14.155], [7.715, 8.095, 17.505], [2.608, 6.298, 13.675], [4.32, 4.572, 14.137], [1.897, 10.194, 12.367], [7.048, 2.472, 15.172], [4.943, 0.902, 17.064], [0.65, 6.706, 15.154], [1.092, 2.103, 15.508]]}, "structure_after_r2SCAN": {"cell_angstrom": [10.5, 10.5, 28.0], "elements": "O O Si O O O O O O Si Si O Si Si Si O O O Si O O O Si O O O Si Si O O Si O O O Si O Si O O Si O O O O O Si O Si O Si Si O O Si Si Si O O O O O Si O O O O Si Si O O O O Hf Hf O Hf O O Hf O Hf O O Hf Hf O Hf O Hf O O O O O O Hf O O O O O Hf O Hf O O Hf Hf O O Hf O O O O O O O O O Hf O O O O Hf O O Hf Hf Hf O O Hf O Hf Hf O O O O O Hf O Be O O La Be O O La O", "tags": "100001000111110101000100000111101001000111011101100111001001000100101010111212121111222121222211111122111121212122212122121122121111222222221122111111111", "positions_angstrom": [[5.161, 4.171, 10.389], [2.27, 1.735, 8.624], [4.449, 5.534, 6.426], [8.019, 7.15, 5.434], [8.524, 3.012, 6.658], [0.289, 4.978, 10.768], [5.318, 6.712, 5.686], [0.569, 9.319, 8.874], [6.514, 10.289, 7.924], [2.766, 0.764, 9.83], [2.848, 7.315, 12.249], [5.8, 8.517, 9.936], [4.249, 0.992, 13.872], [6.093, 9.295, 13.98], [6.81, 8.898, 8.741], [0.283, 0.868, 13.239], [5.598, 1.404, 6.061], [8.323, 9.049, 9.369], [6.651, 0.181, 6.326], [6.735, 7.722, 7.632], [9.37, 0.597, 8.077], [7.135, 10.443, 14.513], [8.494, 4.187, 7.771], [1.124, 5.967, 8.549], [9.398, 8.479, 7.125], [2.342, 7.92, 7.403], [1.857, 1.486, 7.036], [9.665, 3.877, 10.419], [3.875, 1.778, 10.512], [3.534, 3.632, 12.365], [9.739, 1.946, 12.668], [7.057, 4.287, 8.471], [5.573, 1.496, 13.039], [2.818, 5.676, 6.332], [5.484, 4.293, 8.816], [1.762, 0.32, 10.961], [4.62, 2.615, 6.559], [8.17, 0.663, 5.889], [8.886, 5.684, 7.355], [5.881, 7.945, 11.434], [4.643, 9.959, 14.367], [7.004, 6.782, 11.542], [1.88, 10.378, 6.804], [4.474, 7.361, 11.991], [10.039, 2.502, 11.18], [1.628, 5.457, 10.011], [4.791, 5.529, 8.022], [3.763, 3.377, 10.794], [6.269, 9.2, 12.38], [1.972, 9.331, 8.038], [1.638, 6.504, 7.083], [8.306, 4.535, 11.058], [2.76, 0.779, 13.302], [7.773, 5.541, 12.215], [9.27, 1.555, 6.754], [6.573, 7.714, 6.012], [2.244, 6.663, 10.891], [0.367, 1.914, 6.477], [4.869, 4.063, 5.826], [8.192, 1.419, 12.6], [4.868, 2.918, 8.16], [9.285, 6.987, 6.472], [3.149, 9.836, 9.03], [9.722, 3.149, 13.767], [9.59, 3.572, 8.799], [6.321, 9.27, 5.539], [7.055, 1.377, 13.708], [9.541, 9.507, 8.381], [2.116, 8.68, 12.663], [3.066, 2.214, 6.239], [2.63, 4.187, 9.933], [0.346, 6.641, 6.081], [5.354, 4.627, 18.116], [8.729, 4.834, 17.798], [7.027, 0.263, 18.523], [3.496, 0.804, 20.718], [5.27, 8.382, 16.959], [8.746, 9.896, 20.239], [5.052, 9.973, 18.164], [6.994, 7.491, 22.253], [8.938, 9.615, 18.156], [1.36, 2.785, 17.74], [8.877, 0.452, 16.584], [7.199, 1.669, 16.874], [10.495, 6.052, 20.729], [3.492, 4.678, 22.203], [8.749, 3.387, 21.826], [6.988, 5.926, 18.553], [5.247, 8.639, 21.824], [10.518, 8.472, 18.297], [1.747, 7.168, 20.437], [5.244, 1.923, 20.433], [5.246, 7.17, 20.435], [3.494, 9.928, 22.186], [4.949, 5.837, 16.441], [6.711, 7.084, 16.356], [1.724, 0.307, 16.616], [9.776, 5.379, 15.962], [7.343, 5.133, 16.196], [10.517, 0.576, 18.561], [10.494, 7.49, 22.252], [3.496, 6.051, 20.73], [3.417, 8.592, 18.556], [1.826, 4.646, 18.088], [6.399, 7.829, 14.566], [1.98, 8.239, 16.371], [6.995, 6.054, 20.726], [3.14, 1.839, 16.729], [10.5, 2.238, 22.246], [8.961, 5.909, 13.31], [8.746, 8.642, 21.824], [2.185, 5.642, 16.4], [8.751, 4.646, 20.246], [1.75, 1.922, 20.427], [1.741, 9.894, 20.239], [9.039, 3.011, 16.985], [6.998, 9.934, 22.196], [3.763, 3.507, 17.636], [5.251, 9.895, 20.24], [10.5, 4.68, 22.204], [1.649, 9.528, 18.138], [3.496, 2.234, 22.253], [6.73, 3.211, 18.046], [6.811, 4.726, 13.295], [5.241, 4.644, 20.247], [5.245, 3.387, 21.828], [4.093, 2.222, 14.949], [6.996, 4.681, 22.198], [3.503, 7.212, 17.078], [10.6, 1.652, 16.673], [8.513, 4.41, 14.647], [3.51, 5.862, 18.654], [8.744, 7.171, 20.435], [10.498, 0.803, 20.72], [6.996, 2.24, 22.249], [1.746, 8.638, 21.824], [6.996, 0.805, 20.721], [3.498, 7.488, 22.255], [10.495, 9.932, 22.194], [8.747, 1.922, 20.433], [10.513, 5.47, 18.551], [3.418, 0.662, 18.558], [1.748, 3.386, 21.825], [1.746, 4.642, 20.244], [1.506, 1.448, 13.964], [8.105, 8.146, 17.138], [2.705, 6.307, 13.558], [4.455, 4.627, 14.003], [1.972, 10.198, 12.297], [7.24, 2.479, 14.927], [5.245, 0.96, 16.81], [0.787, 6.831, 14.924], [1.471, 2.268, 15.26]]}, "run_times": ["melt and quench of 2 cells with the learned potential PET-MAD, 64 runs (153 atoms): 1,815 to 4,744 s each on 4 vCPUs (AMD EPYC, Intel Xeon).", "r²SCAN relaxation, 127 runs (153 atoms): 96 to 649 s each on 16 vCPUs (AMD EPYC, Intel Xeon).", "HSE06 single point, 4 runs (153 atoms): 370 to 755 s each on 16 vCPUs (AMD EPYC, Intel Xeon)."]}